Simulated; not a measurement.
{"formula": "Sn3Se4", "space_group": "C2/m", "property": "lattice thermal conductivity", "of": {"temperature_K": 300}, "method": {"name": "harmonic phonons by finite displacements in r²SCAN+rVV10", "program": "Our DFT code for the forces and phonopy 4.13 for the interpolation, with our own scripts for the force constants and sums", "known_error": "In our tests of r²SCAN, 11 of 136 crystals with a measured structure had an imaginary mode, and in 7 crystals whose lowest mode was at 20i to 73i cm⁻¹, VASP's lay within 9 cm⁻¹ of it."}, "notes": ["The electrons are smeared by 0.15 eV, which weakens any anomaly that comes from the Fermi surface.", "In a metal an imaginary mode can depend on the functional: in our test on a compound without moments, one of about 70i cm⁻¹ in r²SCAN was a real 75 in PBEsol.", "The k-points can move a metal's low modes far: in our tests a denser mesh raised one by half in one metal, and made a large imaginary one real in another.", "Wavevectors q are in the reciprocal axes of the conventional cell.", "The values leave out spin–orbit coupling."], "caution": "Some of these results are doubtful; see the notes after them.", "values": {"conductivity_W_per_m_K": null}, "structure": {"cell": {"a": 15.447, "b": 3.996, "c": 6.934, "beta": 115.95}, "sites": [["Sn", "2a", 0, 0, 0], ["Sn", "4i", 0.2639, 0, 0.2762], ["Se", "4i", 0.125, 0, 0.4535], ["Se", "4i", 0.3735, 0, 0.0292]], "relaxed_in": "r²SCAN+rVV10", "starting_structure": "a calculated one from the Alexandria database"}, "ground_state": {"method": "r²SCAN+rVV10", "program": "our DFT code", "energy_above_hull_meV_per_atom": 67, "magnetic_order": "none"}, "notes_on_the_results": {"notes": ["No conductivity was calculated, since the Boltzmann equation needs every phonon to be real.", "The imaginary modes weren't calculated again with more k-points, although too few can make one where the bands are steep.", "There are imaginary modes at 1 of the 6 wavevectors that were calculated. The lowest calculated mode is 49i cm⁻¹ at q = (1, 0, 1/2). It has 82% of its kinetic energy on Se and 18% on Sn. Se moves furthest. So the crystal, as calculated, would distort at 0 K, unless zero-point motion prevents it. Heat can make such a structure stable, which harmonic phonons can't show.", "The remaining notes are on the crystal's structure and ground state.", "Another structure of this formula, one from Alexandria in space group R-3m, lies 27 meV per atom below the crystal."]}, "run_times": {"this_property": ["Our DFT code, r²SCAN+rVV10 single point, 65 runs: from 16 s (7 atoms, 480 k-points) to 66 s (14 atoms, 240 k-points) on 16 vCPUs (AMD EPYC), summing to 47 min.", "phonopy, phonon spectrum and thermal properties from given force constants (7 atoms): 2 s on 4 vCPUs (Intel Xeon).", "phonopy, phonon density of states from given force constants (7 atoms): 2 s on 4 vCPUs (Intel Xeon).", "Together these used 13 vCPU-hours."]}}